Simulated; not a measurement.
{"formula": "MnWF6", "space_group": "R-3", "property": "surface energy and band edges", "of": {"face": "(1 1 -2 0)", "termination": "F, with F at 0.66 Å beneath it as cut"}, "method": {"name": "r²SCAN+U (U = 1.7 eV on Mn and 3 eV on W) on a slab", "program": "dft"}, "notes": ["Those differ slightly, which adds to the error of any difference between the runs, and can by itself fail a check.", "The cut isn't flat, but goes round some atoms.", "The cut breaks 9.1 Mn–F (2.11 Å) bonds per nm², for the two new faces together.", "In the slab, the orbitals that have a U started from the crystal's own filling. The free atoms were slightly shaken. The outer ions' other fillings weren't searched, and one may lie lower.", "The slab is bare and stoichiometric. A learned potential (PET-OMat) chose its cut and starting positions, from which r²SCAN+U relaxed it.", "The values leave out spin–orbit coupling.", "The remaining notes are on the crystal's structure and ground state.", "The gap in r²SCAN+U may be too narrow, but a U on Mo or W can also open a gap in a crystal that is really a metal.", "The magnetic orders were compared without spin–orbit coupling, which is strong on W, and can change which is lowest.", "r²SCAN+U can choose the wrong magnetic order, or give one to a crystal that really has none."], "caution": "Some of these results are doubtful; see the notes after them.", "structure": {"cell": {"a": 5.205, "c": 14.66}, "sites": [["Mn", "3a", 0, 0, 0], ["W", "3b", 0, 0, 0.5], ["F", "18f", 0.0149, 0.38, 0.248]], "relaxed_in": "r²SCAN+U (U = 1.7 eV on Mn and 3 eV on W)", "starting_structure": "a calculated one from the Alexandria database", "slab": {"atoms": 32, "thickness_A": 10.4, "surface_cell": {"a": 5.74, "b": 7.75, "gamma": 82.5}}}, "values": {"surface_energy_J_per_m2": null, "ionisation_energy_eV": null, "electron_affinity_eV": null}, "ground_state": {"method": "r²SCAN+U", "program": "dft", "energy_above_hull_meV_per_atom": 0, "magnetic_order": "ferrimagnetic"}, "notes_on_the_results": {"notes": ["The slab, or the cell that it's set against, may not have kept the crystal's state of spins and orbitals. So its figures are unreliable, and none is given as a value."], "on_the_method": {"known_error": "None applies, since it gives no value."}}, "run_times": {"this_property": ["The learned potential PET-OMat, first guess at the structure, which DFT may not use (8 atoms): 13 s on 4 vCPUs (AMD EPYC).", "The learned potential PET-OMat, screening and relaxations of candidate slabs, 3 runs (at most 96 atoms): from 1.7 min (1 face) to 11 min (14 faces) on 16 vCPUs (AMD EPYC), summing to 15 min.", "r²SCAN+U relaxation in a fixed cell, 7 runs (spin-polarised): from 16 s (8 atoms, 112 k-points, 5 steps) to 2.4 min (32 atoms, 12 k-points, cell with vacuum, 11 steps) on 16 vCPUs (AMD EPYC), summing to 7.7 min.", "r²SCAN+U single point, 3 runs (8 atoms, spin-polarised): from 14 s (112 k-points) to 17 s (120 k-points) on 4 vCPUs (AMD EPYC), summing to 46 s.", "r²SCAN+U single point, 5 runs (spin-polarised, cell with vacuum): from 12 s (24 atoms, 9 k-points) to 47 s (40 atoms, 16 k-points) on 16 vCPUs (AMD EPYC), summing to 2.1 min.", "r²SCAN+U single point with band energies (40 atoms, 16 k-points, bands at 38 k-points, spin-polarised, cell with vacuum): 1.9 min on 16 vCPUs (AMD EPYC).", "r²SCAN+U single point with band energies (8 atoms, 4×4×4 k-mesh, bands at 1 k-point, spin-polarised): 7 s on 4 vCPUs (AMD EPYC).", "HSE06 single point (8 atoms, 4×4×4 k-mesh, spin-polarised): 12 s on 16 vCPUs (AMD EPYC).", "PBEsol+U single point, 2 runs (8 atoms, 25 k-points, spin-polarised): 4 to 5 s each on 4 vCPUs (AMD EPYC).", "PBEsol+U search for the lowest filling of the orbitals (8 atoms, 25 k-points, spin-polarised, light settings): 7 s on 4 vCPUs (AMD EPYC).", "HSE06 single point, 2 runs (spin-polarised): 27 s (8 atoms, 4×4×4 k-mesh) and 29 min (24 atoms, 9 k-points, cell with vacuum) on 16 vCPUs (AMD EPYC).", "Together these used 15 vCPU-hours.", "These runs were for 3 cuts of its faces together."]}}